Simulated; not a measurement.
{"formula": "SbTe2", "space_group": "Cmce", "property": "plasma frequency and Fermi velocity", "method": {"name": "r²SCAN+rVV10", "program": "The DFT code and BoltzTraP2 26.3.1", "known_error": "In our tests on 28 metals, its plasma frequencies missed the measured ones by 13% in the median and were mostly too high, most of all in the magnets Fe and FeSn, at 1.7 and 2.6 times the measured."}, "notes": ["BoltzTraP2 interpolated the bands from 500 irreducible k-points. The sums over the Fermi surface are at 300 K, without spin–orbit coupling. The plasma frequency is Drude's, unscreened. All electrons are taken to have one mean free path λ, which isn't calculated. Correlations that make electrons heavier are left out."], "values": {"plasma_frequency_eV": 5.07, "rms_fermi_velocity_1e5_m_per_s": 7.96, "resistivity_times_mean_free_path_1e-16_ohm_m2": 16.1, "lowest_plasma_frequency_eV": 2.81, "highest_plasma_frequency_eV": 6.02, "resistivity_times_mean_free_path_along_best_axis_1e-16_ohm_m2": 12.3, "resistivity_times_mean_free_path_along_worst_axis_1e-16_ohm_m2": 41.2}, "structure": {"cell": {"a": 4.493, "b": 6.891, "c": 12.194}, "sites": [["Sb", "4a", 0, 0, 0], ["Te", "8f", 0, 0.1434, 0.3529]], "relaxed_in": "r²SCAN+rVV10", "starting_structure": "a calculated one from the Alexandria database"}, "ground_state": {"method": "r²SCAN+rVV10", "program": "dft", "energy_above_hull_meV_per_atom": 68, "magnetic_order": "none"}, "notes_on_the_results": {"notes": ["The plasma frequency is 6.02 eV along c, 5.74 along a and 2.81 along b, with a root mean square of 5.07. On their own k-mesh, these sums have 0.49 states per eV and atom at the Fermi level.", "The resistivity times λ is 12.3 × 10⁻¹⁶ Ω m² along a, 12.4 along c and 41.2 along b, with a harmonic mean of 16.1."]}, "run_times": {"this_property": ["r²SCAN+rVV10 single point with band energies, 5 runs (6 atoms, 300 k-points): from 6 s (bands at 78 k-points) to 15 s (bands at 320 k-points) on 16 vCPUs (AMD EPYC), summing to 51 s.", "BoltzTraP2, band interpolation and Boltzmann transport, 3 runs (6 atoms, 4 bands): from 5 s (78 irreducible k-points) to 11 s (500 irreducible k-points) on 4 vCPUs, summing to 24 s.", "Together these used 15 vCPU-minutes."]}}